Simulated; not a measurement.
{"formula": "La2ScIn2", "space_group": "C2/m", "property": "magnetic moments under pressure", "method": {"name": "r²SCAN, from cells of slightly less and more volume with the shape and atoms relaxed, at 0 K", "program": "dft", "known_error": "In our tests of r²SCAN on three strongly magnetic metals, the net moment's fall with pressure was within 12% of the measured one in two of them, but three times too small in YFe₂, and in 29 crystals whose d ln m/d ln V was 1 or more, another meta-GGA found no magnetic order in half, and typically differed by a factor of two in the rest."}, "notes": ["The remaining notes are on the crystal's structure and ground state.", "r²SCAN can give a metal moments that are too large, or that the real one lacks, and can choose the wrong order."], "caution": "The crystal's structure or ground state is in some doubt; see the notes after the results.", "values": {"log_moment_slope_with_log_volume": 1.43, "hydrostatic_bulk_modulus_GPa": 48.3}, "structure": {"cell": {"a": 12.547, "b": 4.818, "c": 11.797, "beta": 118.58}, "sites": [["La", "4i", 0.0105, 0, 0.1784], ["La", "4i", 0.1861, 0, 0.6008], ["Sc", "4i", 0.2809, 0, 0.1305], ["In", "4i", 0.3665, 0, 0.9312], ["In", "4i", 0.4835, 0, 0.6151]], "relaxed_in": "r²SCAN", "starting_structure": "a calculated one from the Alexandria database"}, "ground_state": {"method": "r²SCAN", "program": "dft", "energy_above_hull_meV_per_atom": 45, "magnetic_order": "ferromagnetic", "kind_of_order_is_decided_in_this_method": false}, "notes_on_the_results": {"notes": ["With 2% less and more volume (steps of 0.02 in ln V), and the shape and atoms relaxed, in the same magnetic order, the pressure changes by +1.00 and −0.93 GPa, which is a bulk modulus of 48.3 GPa. Each 1% of volume changes a by 0.52%, b by 0.18% and c by 0.32%, and the angles too.", "The integral of the spin density's size, which is 0.22 μB per atom, changes by −3.19% when squeezed and by +2.52% when stretched, so d ln m/d ln V is 1.43. The net moment changes by −0.004 and +0.007 μB per formula unit.", "The remaining notes are on the crystal's structure and ground state.", "The magnetic order is undecided, since the lowest states are too close to rank with confidence."]}, "run_times": {"this_property": ["r²SCAN relaxation in a fixed cell, 7 runs (10 atoms, 300 k-points, spin-polarised): from 29 s (1 step) to 3.3 min (5 steps) on 16 vCPUs, summing to 10 min."]}}